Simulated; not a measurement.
{"formula": "CsInP2O7", "space_group": "P2_1/c", "property": "effective masses", "method": {"name": "r²SCAN without spin–orbit coupling or phonons, as the bare bands' conductivity masses, averaged over each edge's carriers at 300 K", "program": "The DFT code and BoltzTraP2 26.3.1", "known_error": "We have no test on bands as narrow as its holes', whose masses depend strongly on the functional, and whose real carriers often hop as small polarons, while in our tests the electrons' masses of 12 semiconductors were 8% off HSE06's."}, "notes": ["A carrier's mass is the harmonic mean over directions.", "The distance to the next band is the least at one k-point, among the states within 0.1 eV of the edge.", "Coordinates of k are in the reciprocal axes of the conventional cell.", "The remaining notes are on the crystal's structure and ground state.", "The gap in r²SCAN is typically 20 to 30% too narrow, by our tests."], "structure": {"cell": {"a": 7.756, "b": 10.424, "c": 8.648, "beta": 104.6}, "sites": [["Cs", "4e", 0.1944, 0.1968, 0.0443], ["In", "4e", 0.2382, 0.6012, 0.2577], ["P", "4e", 0.1327, 0.593, 0.8299], ["P", "4e", 0.4274, 0.6291, 0.6834], ["O", "4e", 0.0021, 0.0028, 0.2303], ["O", "4e", 0.0852, 0.7283, 0.7657], ["O", "4e", 0.1512, 0.5811, 0.006], ["O", "4e", 0.3193, 0.6009, 0.5156], ["O", "4e", 0.3249, 0.5575, 0.8007], ["O", "4e", 0.3861, 0.0724, 0.7741], ["O", "4e", 0.4419, 0.7291, 0.2272]], "relaxed_in": "r²SCAN", "starting_structure": "a measured one from the Crystallography Open Database"}, "values": {"electron_mass_mₑ": 0.51, "electron_masses_by_direction_mₑ": {"along b": 0.45, "at 9° from a": 0.54, "at 9° from the normal to the ab plane": 0.55}, "electron_density_of_states_mass_mₑ": 0.5, "effective_density_of_conduction_states_at_300_K_per_cm3": 9e+18, "conduction_bottom_at": "Γ", "distance_to_the_next_conduction_band_eV": 1.06, "hole_mass_mₑ": 5.8, "hole_masses_by_direction_mₑ": {"at 13° from [101]": 3.1, "along b": 8.2, "at 19° from [10−1]": 13}, "hole_density_of_states_mass_mₑ": 5.4, "effective_density_of_valence_states_at_300_K_per_cm3": 3.2e+20, "valence_top_at": "zone-boundary point k = (0.5, 0, 0)", "distance_to_the_next_valence_band_eV": 0.0}, "ground_state": {"method": "r²SCAN", "program": "dft", "energy_above_hull_meV_per_atom": 0, "magnetic_order": "none"}, "run_times": {"this_property": ["r²SCAN single point with band energies, 5 runs (44 atoms, 16 k-points): from 21 s (bands at 32 k-points) to 93 s (bands at 320 k-points) on 16 vCPUs (AMD EPYC), summing to 5.3 min.", "BoltzTraP2, band interpolation and Boltzmann transport (44 atoms, 11 bands, 414 irreducible k-points): 4 s on 4 vCPUs (AMD EPYC).", "Together these used 86 vCPU-minutes."]}}